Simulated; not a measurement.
{"formula": "YbMn2Si2", "space_group": "I4/mmm", "property": "orbital make-up of the electronic states", "method": {"name": "r²SCAN, with Löwdin's projections of the states", "program": "our DFT code", "known_error": "In our tests on 61 crystals, our DFT code and VASP agreed within 0.05 eV on a centre and 1 point on a share nine times in ten, but another choice of orbitals often changes a share by 10 to 60% of itself, and typically moves a centre by 0.1 eV, or by 0.3 for an early metal's d and 0.7 for a metal's p."}, "notes": ["Our DFT code projects the states on free atoms' orbitals, made orthogonal by Löwdin's method, and our own script averages over energy, so counts and shares are approximate.", "A shell's centre is the mean energy of the middle 80% of its filled states, over all its element's atoms, and its marks are the means around their 10% and 90% points. Its count includes its share of the bonds, so a formally empty shell has one too.", "Energies are from the Fermi level, and states are counted down to −12 eV, or −17 for Yb 5d and Si 3p. A shell may have gaps between its marks, so its centre is a mean and needn't be a level. Weight in a distant band can pull a mark far out, and the centre too.", "Densities of states are of both spins, and are converged to about 5%, except beside narrow peaks and in dips. Those at the Fermi level are averaged over about 0.1 eV, so beside a steep edge they take in its tail.", "The rest of the states lies in shells that aren't named, such as most elements' outer s, or in no orbital, as between the atoms. Most metals' empty p shells aren't projected on, so their neighbours' counts and shares take in part of that weight.", "The d shell of Yb is wide enough to take in part of the neighbours' states, so its weight in the filled states and at the Fermi level can be too high.", "These states are calculated without spin–orbit coupling, which would split Yb 4f.", "The remaining notes are on the crystal's structure and ground state.", "r²SCAN binds trivalent Yb too weakly, by about 0.6 eV for each Yb atom beyond its usual error, and divalent YbCl₂ by 0.4, in our tests against measurement. It also puts Yb's filled 4f levels too high, which narrows the gap of a compound of divalent Yb or closes it.", "r²SCAN can give a metal moments that are too large, or that the real one lacks, and can choose the wrong order.", "r²SCAN's large moments on Mn made several metals' volumes over 5% too large in our tests."], "caution": "The crystal's structure or ground state is in some doubt; see the notes after the results.", "structure": {"cell": {"a": 4.003, "c": 10.434}, "sites": [["Yb", "2a", 0, 0, 0], ["Mn", "4d", 0, 0.5, 0.25], ["Si", "4e", 0, 0, 0.3857]], "relaxed_in": "r²SCAN", "starting_structure": "a calculated one from the Materials Project"}, "values": {"filled_shells": {"Yb 5d": {"electrons_per_atom": 2.1, "centre_eV": -4.0, "lower_mark_eV": -9.3, "upper_mark_eV": -0.9}, "Yb 4f": {"electrons_per_atom": 13.7, "centre_eV": -0.38, "lower_mark_eV": -0.5, "upper_mark_eV": -0.3}, "Mn 3d": {"electrons_per_atom": 5.7, "centre_eV": -3.05, "lower_mark_eV": -4.5, "upper_mark_eV": -1.1}, "Si 3p": {"electrons_per_atom": 3.2, "centre_eV": -3.35, "lower_mark_eV": -6.1, "upper_mark_eV": -1.3}}, "states_at_the_fermi_level_per_eV_per_atom": 0.56, "mean_states_per_eV_per_atom_in_ranges_from_the_fermi_level": {"−1.5 to 0 eV": 2.2, "−0.3 to 0 eV": 0.92, "0 to 0.3 eV": 0.71, "0 to 1.5 eV": 0.75}, "shares_at_the_fermi_level_percent": {"Mn 3d": 48, "Yb 4f": 26, "Si 3p": 12, "Yb 5d": 6, "the rest": 8}, "states_at_the_fermi_level_per_eV_per_atom_of_its_element": {"Yb 5d": 0.17, "Yb 4f": 0.73, "Mn 3d": 0.67, "Si 3p": 0.17}}, "ground_state": {"method": "r²SCAN", "program": "our DFT code", "energy_above_hull_meV_per_atom": 0, "magnetic_order": "antiferromagnetic"}, "notes_on_the_results": {"notes": ["Within 1.5 eV of the Fermi level the density of states, per eV and atom and averaged over about 0.1 eV, is highest (12.03) at −0.40 eV. It stays above half of that from −0.47 to −0.28 eV. Within 1.5 eV of the Fermi level it is lowest (0.41) at −1.20 eV.", "The remaining notes are on the crystal's structure and ground state.", "Spin–orbit coupling takes the ground state's density of states at the Fermi level from 0.56 to 0.90 per eV per atom. So large a change may come from a sharp peak, and is then unreliable."]}, "run_times": {"this_property": ["Our DFT code, r²SCAN single point with density of states (5 atoms, 10×10×10 k-mesh, 18×18×18 k-mesh for the density of states, spin-polarised): 42 s on 16 vCPUs (AMD EPYC)."]}}